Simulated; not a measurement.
{"formula": "MgInGaS4", "space_group": "Imma", "property": "refractive index and optical absorption", "method": {"name": "r²SCAN by independent particles, moved to HSE06's gap, without excitons, local fields, phonons or spin–orbit coupling", "program": "dft", "known_error": "In our tests on 54 crystals with direct gaps over 1.2 eV, it missed the refractive index measured below the gap by 3% on average, while Abbe numbers were about a quarter too high, and absorption near the edge was often only half the measured."}, "notes": ["The onsets share the error of HSE06's gap. In our tests on 150 semiconductors to which it gave 1 to 4 eV, HSE06 missed the measured gap by 0.3 eV on average, and was up to about 1 eV too narrow in ionic ones.", "The remaining notes are on the crystal's structure and ground state.", "The gap in r²SCAN is typically 20 to 30% too narrow, by our tests."], "caution": "Some of these results are doubtful; see the notes after them.", "values": {"refractive_index_at_long_wavelengths": 2.47, "electronic_permittivity": 6.12, "refractive_index_at_589_nm": 2.7, "refractive_index_at_589_nm_by_polarisation": {"along a": 2.68, "along b": 2.68, "along c": 2.75}, "birefringence_at_long_wavelengths": 0.014, "birefringence_at_589_nm": 0.072, "abbe_number": null, "onset_of_direct_absorption_at_1_per_μm_eV": 2.06, "onset_above_band_gap_eV": 0.22, "onset_of_direct_absorption_at_10_per_μm_eV": 3.56, "direct_absorption_at_589_nm_per_μm": 1.4, "efficiency_of_an_ideal_solar_cell_0.5_μm_thick_by_direct_absorption_percent": 20.4}, "structure": {"cell": {"a": 7.375, "b": 7.459, "c": 10.457}, "sites": [["Mg", "4c", 0.25, 0.25, 0.25], ["In", "4a", 0, 0, 0], ["Ga", "4e", 0, 0.25, 0.6342], ["S", "8h", 0, 0.0101, 0.2484], ["S", "8i", 0.2492, 0.25, 0.0039]], "relaxed_in": "r²SCAN", "starting_structure": "a calculated one from the Alexandria database"}, "ground_state": {"method": "r²SCAN", "program": "dft", "energy_above_hull_meV_per_atom": 36, "magnetic_order": "none"}, "notes_on_the_results": {"notes": ["Every transition is moved up by 0.50 eV, which makes the least direct gap 1.84 eV, as in HSE06. That is also its band gap.", "The transition across r²SCAN's least direct gap, at Γ, is allowed: its Kane energy 2|p|²/m is 1.38 eV, as a mean over polarisations (4.1 along a, 0.00 along b and 0.00 along c). That is summed over the 2 transitions within about 0.03 eV of the lowest.", "Some polarisation reaches 1 per μm at 1.90 eV, and at 2.19 eV all of them do, a spread of 0.29 eV. By axis, it is first reached at 1.90 eV along a, 2.19 eV along b and 2.08 eV along c.", "Up to 9 eV, the mean ε₂, smoothed by 0.1 eV, has peaks of 6.4 at 5.0 eV and 10 at 7.3 eV.", "Light of 589 nm lies above the direct gap, so the index there is the real part of a complex one, which we haven't tested and which can change fast with the wavelength. The mean index rises by 0.0563 from 656 to 486 nm, for an Abbe number of 30.3, which doesn't count, since the crystal absorbs at or near those wavelengths.", "Sunlight (AM1.5G) offers 18.5 mA/cm² above the band gap of 1.84 eV, of which a film 500 nm thick on a mirror, with no reflection at its front, absorbs 14.4. With only the radiative loss of a perfect absorber with that gap, a film's efficiency would be 20.4%."]}, "run_times": {"this_property": ["HSE06 single point with band energies (14 atoms, 4×4×4 k-mesh, bands at 3 k-points): 24 s on 16 vCPUs (AMD EPYC).", "r²SCAN single point with independent-particle optics (14 atoms, 4×4×4 k-mesh, 116 bands, k·p interpolation between the k-points): 52 s on 4 vCPUs (AMD EPYC).", "r²SCAN single point with independent-particle optics (14 atoms, 4×4×4 k-mesh, 1 k-point for the optics, 21 empty bands): 16 s on 4 vCPUs (AMD EPYC).", "Together these used 11 vCPU-minutes."]}}